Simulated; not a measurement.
{"material": "amorphous SiO₂/largely crystalline HfO₂ with an oxide layer of 75% Li and 25% Ba", "family": "dipole layers between amorphous silica and largely crystalline hafnia", "design": {"dopant": "Li", "codopant": "Ba", "share": 25}, "added_cations_1e14_per_cm2": {"Ba": 1.81, "Li": 5.44}, "method": "Learned potentials made this structure. NEP89 quenched the two films, and PET-MAD relaxed them, and then, with every mass set to 25 u, melted the middle of the stack at 5000 K, held it at 3200 K for 4.5 ps, cooled it to 1400 K in 9 ps and then to 100 K, and relaxed it. r²SCAN at 500 eV (PAW, Γ point, dipole correction) then relaxed it for up to 12 steps, towards 0.12 eV/Å. Atoms tagged 0 stayed where the potentials put them, and those tagged 2 moved as one body. The undoped stacks' and crystalline oxides' values were calculated beforehand in the DFT code, with the same PAW files. A threshold shift is the vacuum step of a blank, which is the same stack with a layer of HfO₂, less this stack's.", "check_against_measurements": "This method missed its check: for six elements, differences between mean shifts were 0.32 V off, where 0.25 was allowed and predicting no change gives 0.44. That supports a large change's direction, and not its size. The other quantities are unchecked. No measured shift was compared for Ba. No measured shift was compared for Li.", "limits": "There is no silicon channel, gate metal or fixed charge, and the layer was put at the interface by hand. The potentials have no explicit long-range electrostatics. PET-MAD's energies favour large dipoles more than r²SCAN's do, so it probably exaggerates differences between layers. The slab's free faces can set its gap. The melt's height is fixed by an assumed volume for each oxide, which the added thickness mostly repeats.", "note": "This is one small glass. Its step scatters from glass to glass by 0.6 to 1.2 V, depending on the layer, so only the mean of many is a prediction. A state's shares are as the DFT code divides it among the atoms, and another division would give other shares.", "zero_of_the_shifts": "The blank only adds HfO₂ to HfO₂, which should shift nothing, yet its vacuum step lies 0.26 ± 0.05 V from that of the stack with no layer, for an unknown cause. So the zero of these shifts is unsure by about that much, and those from the blank were mostly more negative than the measured ones.", "threshold_shift_of_all_cells_V": {"mean": -1.077, "standard_error": 0.077, "cells": 126, "mean_from_the_stack_with_no_layer": -0.805}, "r2SCAN": {"vacuum_step_hafnia_less_silica_eV": 0.505, "slab_gap_eV": 3.778, "highest_filled_state_shares": {"Si": 0.0, "O": 0.95, "Hf": 0.05, "Li": 0.0, "Ba": 0.0}, "lowest_empty_state_shares": {"Si": 0.28, "O": 0.69, "Hf": 0.01, "Li": 0.02, "Ba": 0.01}, "threshold_shift_V": -1.467, "largest_force_left_eV_per_angstrom": 0.198, "dopants": {"Ba": {"effective_coordination_number": 6.12, "oxygen_bond_angstrom": 2.715, "share_of_its_oxygens_on_Si": 0.54, "share_of_its_oxygens_on_Hf": 0.77}, "Li": {"effective_coordination_number": 3.11, "oxygen_bond_angstrom": 1.925, "share_of_its_oxygens_on_Si": 0.7, "share_of_its_oxygens_on_Hf": 0.55}}, "Si_O_Si_bridges": 41, "oxygens_on_one_Si": 14, "O_O_bonds": 0}, "structure_from_the_learned_potentials": {"cell_angstrom": [10.5, 10.5, 28.0], "elements": "Si O Si O O Si Si O Si O O O O Si O Si O O O O Si O Si O O Si Si Si O O O O Si O O Si O O O Si O O O Si O Si O O O O O O O Si Si O O O O O O O Si Si Si O Si O O Si O O Hf Hf Hf Hf Hf O O O Hf Hf O Hf Hf O O O O O O Hf O O O O O O Hf Hf O Hf O O O O O O Hf O O O Hf O Hf O Hf Hf O O O O O Hf O Hf O O O O O Hf Hf O Hf Hf O O O O O O O O Li Li O Li Ba O O Li Ba O O Li Li", "tags": "1111001010010000000001011110000101010010101000101011001100011111111100112221222221112211211212121111121211121212221211212212121212211221211121221111111111111", "positions_angstrom": [[7.322, 4.831, 9.11], [3.01, 5.219, 12.506], [1.198, 2.491, 15.32], [0.952, 4.002, 14.718], [0.617, 8.298, 5.761], [5.634, 7.336, 8.442], [6.124, 3.865, 11.756], [6.863, 6.361, 8.892], [9.348, 10.186, 11.328], [8.092, 10.269, 7.838], [0.619, 5.64, 5.897], [4.607, 7.727, 9.654], [3.835, 1.949, 5.271], [0.667, 4.243, 6.727], [4.625, 6.351, 7.616], [8.202, 0.136, 6.243], [4.425, 3.103, 7.513], [7.179, 9.641, 5.431], [0.771, 4.534, 8.326], [8.822, 2.155, 8.472], [4.677, 1.736, 8.351], [6.113, 4.254, 10.107], [8.435, 2.931, 7.105], [2.466, 9.293, 9.708], [5.03, 2.696, 11.923], [4.139, 5.483, 13.566], [3.834, 1.671, 11.431], [1.352, 7.004, 6.357], [7.817, 1.752, 6.12], [5.42, 7.312, 5.27], [9.778, 3.491, 6.405], [1.084, 1.094, 9.747], [3.579, 0.453, 5.914], [1.895, 6.778, 10.299], [2.006, 3.444, 6.294], [3.089, 7.94, 10.367], [9.753, 10.49, 5.763], [1.272, 7.04, 7.991], [3.007, 4.852, 9.269], [5.799, 8.831, 5.836], [3.35, 8.15, 11.905], [2.869, 7.014, 5.809], [2.57, 1.693, 14.892], [7.788, 0.97, 8.886], [6.238, 1.427, 8.675], [0.658, 9.84, 6.259], [8.698, 4.787, 9.902], [2.009, 0.063, 5.704], [10.323, 9.372, 10.289], [0.725, 9.852, 7.868], [8.193, 0.468, 10.392], [10.385, 0.828, 12.027], [3.978, 0.544, 7.492], [3.627, 3.347, 6.117], [0.372, 5.398, 15.349], [1.505, 2.757, 16.918], [5.976, 8.555, 7.429], [4.214, 4.76, 5.518], [7.401, 4.099, 7.628], [0.931, 6.653, 14.469], [8.882, 9.294, 12.544], [3.975, 1.748, 9.8], [9.189, 4.255, 11.38], [1.743, 5.76, 8.978], [0.803, 1.869, 11.143], [1.768, 9.94, 16.947], [1.044, 9.991, 9.416], [9.732, 5.417, 12.286], [4.566, 9.791, 5.353], [4.319, 6.324, 6.013], [10.372, 3.182, 11.075], [9.284, 5.205, 15.673], [6.886, 4.473, 21.198], [9.473, 2.72, 22.297], [4.223, 9.722, 22.29], [2.961, 6.988, 15.616], [9.475, 9.719, 22.294], [8.326, 0.973, 22.722], [5.477, 6.221, 20.714], [2.755, 6.222, 20.91], [1.639, 4.473, 21.201], [5.301, 6.175, 18.475], [6.671, 6.205, 16.918], [7.942, 4.601, 17.235], [9.472, 6.218, 22.296], [5.517, 4.475, 22.673], [9.714, 0.662, 18.128], [1.134, 4.462, 19.07], [0.267, 7.975, 22.663], [3.967, 7.141, 17.296], [6.763, 1.198, 19.025], [1.64, 7.973, 21.193], [1.508, 7.918, 19.11], [8.325, 4.473, 22.725], [1.548, 0.998, 19.152], [0.266, 4.468, 22.671], [1.286, 5.828, 16.726], [4.212, 1.439, 17.667], [4.214, 9.134, 13.369], [0.412, 2.565, 18.579], [2.305, 2.325, 11.665], [6.888, 7.968, 21.195], [8.078, 8.219, 15.407], [2.752, 2.725, 20.913], [4.903, 10.177, 15.316], [10.451, 1.568, 15.013], [7.739, 3.608, 12.03], [0.228, 2.715, 20.715], [5.368, 2.801, 18.545], [8.007, 6.219, 20.903], [5.639, 5.004, 12.848], [5.474, 2.731, 20.714], [6.89, 0.973, 21.195], [2.752, 9.723, 20.902], [7.953, 1.257, 17.375], [5.516, 0.974, 22.662], [6.856, 9.803, 15.086], [0.629, 9.734, 18.531], [8.326, 7.965, 22.722], [6.732, 4.531, 19.027], [8.002, 2.724, 20.908], [3.076, 7.976, 22.72], [9.135, 3.064, 17.786], [4.223, 2.724, 22.3], [8.974, 6.034, 18.261], [1.637, 0.972, 21.196], [6.691, 2.937, 16.964], [3.076, 0.971, 22.721], [7.146, 9.779, 17.211], [0.225, 9.724, 20.709], [5.517, 7.973, 22.666], [7.96, 7.839, 17.431], [3.311, 0.456, 16.237], [3.076, 4.476, 22.73], [4.224, 6.223, 22.299], [0.409, 6.317, 18.574], [5.475, 9.718, 20.707], [6.63, 7.831, 19.01], [6.198, 9.043, 13.353], [4.241, 4.447, 18.266], [0.232, 6.218, 20.716], [9.891, 8.314, 17.699], [0.266, 0.968, 22.669], [7.999, 9.72, 20.913], [8.928, 1.969, 14.177], [4.596, 4.642, 8.708], [4.423, 7.059, 14.046], [1.188, 5.894, 12.648], [7.809, 6.91, 13.233], [7.836, 0.972, 15.294], [3.633, 5.075, 15.09], [2.823, 4.263, 11.034], [0.153, 9.49, 14.645], [2.752, 8.879, 14.799], [3.966, 0.316, 12.227], [2.848, 4.246, 16.971], [5.992, 9.793, 18.836]]}, "structure_after_r2SCAN": {"cell_angstrom": [10.5, 10.5, 28.0], "elements": "Si O Si O O Si Si O Si O O O O Si O Si O O O O Si O Si O O Si Si Si O O O O Si O O Si O O O Si O O O Si O Si O O O O O O O Si Si O O O O O O O Si Si Si O Si O O Si O O Hf Hf Hf Hf Hf O O O Hf Hf O Hf Hf O O O O O O Hf O O O O O O Hf Hf O Hf O O O O O O Hf O O O Hf O Hf O Hf Hf O O O O O Hf O Hf O O O O O Hf Hf O Hf Hf O O O O O O O O Li Li O Li Ba O O Li Ba O O Li Li", "tags": "1111001010010000000001011110000101010010101000101011001100011111111100112221222221112211211212121111121211121212221211212212121212211221211121221111111111111", "positions_angstrom": [[7.411, 4.861, 9.081], [3.522, 5.2, 12.235], [1.865, 2.639, 14.943], [1.468, 4.12, 14.325], [0.617, 8.298, 5.761], [5.634, 7.336, 8.442], [6.448, 3.706, 11.68], [6.863, 6.361, 8.892], [9.415, 10.496, 11.355], [8.092, 10.269, 7.838], [0.619, 5.64, 5.897], [4.634, 7.753, 9.664], [3.835, 1.949, 5.271], [0.667, 4.243, 6.727], [4.625, 6.351, 7.616], [8.202, 0.136, 6.243], [4.425, 3.103, 7.513], [7.179, 9.641, 5.431], [0.771, 4.534, 8.326], [8.822, 2.155, 8.472], [4.677, 1.736, 8.351], [6.278, 4.198, 10.083], [8.435, 2.931, 7.105], [2.48, 9.279, 9.67], [5.369, 2.527, 11.864], [4.567, 5.412, 13.383], [4.041, 1.664, 11.407], [1.352, 7.004, 6.357], [7.817, 1.752, 6.12], [5.42, 7.312, 5.27], [9.778, 3.491, 6.405], [1.268, 1.167, 9.671], [3.579, 0.453, 5.914], [1.941, 6.764, 10.295], [2.006, 3.444, 6.294], [3.122, 7.96, 10.379], [9.753, 10.49, 5.763], [1.272, 7.04, 7.991], [3.03, 4.859, 9.181], [5.799, 8.831, 5.836], [3.314, 8.158, 11.93], [2.869, 7.014, 5.809], [3.308, 1.943, 14.543], [7.788, 0.97, 8.886], [6.238, 1.427, 8.675], [0.658, 9.84, 6.259], [8.847, 4.877, 9.748], [2.009, 0.063, 5.704], [10.394, 9.584, 10.401], [0.725, 9.852, 7.868], [8.171, 0.533, 10.4], [10.401, 1.239, 11.87], [3.978, 0.544, 7.492], [3.627, 3.347, 6.117], [0.93, 5.534, 14.943], [2.094, 2.971, 16.531], [5.976, 8.555, 7.429], [4.214, 4.76, 5.518], [7.401, 4.099, 7.628], [1.519, 6.793, 14.092], [9.008, 9.863, 12.741], [4.01, 1.878, 9.783], [9.445, 4.361, 11.195], [1.754, 5.758, 8.961], [1.029, 2.054, 11.01], [2.362, 10.255, 16.544], [1.102, 10.062, 9.408], [9.878, 5.541, 12.122], [4.566, 9.791, 5.353], [4.319, 6.324, 6.013], [10.788, 3.478, 10.81], [9.836, 5.402, 15.265], [7.502, 4.694, 20.788], [10.089, 2.94, 21.887], [4.839, 9.943, 21.879], [3.515, 7.038, 15.386], [10.091, 9.94, 21.884], [8.942, 1.194, 22.312], [6.093, 6.441, 20.304], [3.371, 6.442, 20.499], [2.255, 4.694, 20.79], [5.948, 6.339, 18.119], [7.277, 6.399, 16.475], [8.549, 4.782, 16.88], [10.088, 6.439, 21.886], [6.133, 4.696, 22.263], [10.313, 0.872, 17.702], [1.754, 4.678, 18.661], [0.882, 8.195, 22.253], [4.541, 7.257, 17.013], [7.397, 1.389, 18.605], [2.255, 8.194, 20.783], [2.094, 8.137, 18.688], [8.941, 4.694, 22.314], [2.15, 1.224, 18.752], [0.882, 4.689, 22.26], [1.811, 5.989, 16.342], [4.901, 1.524, 17.23], [4.742, 9.088, 13.109], [0.998, 2.767, 18.176], [2.511, 2.324, 11.682], [7.504, 8.188, 20.784], [8.722, 8.383, 15.005], [3.368, 2.945, 20.503], [5.585, 10.399, 14.665], [11.22, 1.601, 14.6], [8.088, 3.494, 11.802], [0.844, 2.936, 20.304], [5.985, 2.944, 18.129], [8.623, 6.439, 20.493], [6.05, 4.803, 12.82], [6.09, 2.951, 20.303], [7.506, 1.193, 20.785], [3.368, 9.944, 20.491], [8.546, 1.435, 16.9], [6.131, 1.195, 22.252], [7.591, 9.972, 14.436], [1.244, 9.972, 18.125], [8.942, 8.186, 22.312], [7.369, 4.735, 18.626], [8.618, 2.945, 20.498], [3.692, 8.197, 22.31], [9.755, 3.26, 17.32], [4.839, 2.945, 21.889], [9.574, 6.262, 17.857], [2.253, 1.193, 20.785], [7.285, 3.144, 16.555], [3.692, 1.192, 22.31], [7.744, 9.987, 16.685], [0.841, 9.944, 20.299], [6.133, 8.194, 22.256], [8.556, 8.071, 17.009], [4.014, 0.573, 15.771], [3.691, 4.696, 22.32], [4.84, 6.444, 21.889], [0.994, 6.525, 18.2], [6.091, 9.939, 20.296], [7.236, 8.054, 18.586], [6.665, 8.844, 12.932], [4.879, 4.609, 17.93], [0.848, 6.438, 20.306], [10.5, 8.559, 17.23], [0.882, 1.188, 22.258], [8.615, 9.94, 20.502], [9.712, 1.897, 13.692], [4.667, 4.615, 8.767], [4.901, 7.005, 13.744], [1.92, 6.369, 12.299], [7.996, 6.603, 13.435], [8.464, 1.205, 14.853], [4.094, 5.077, 14.91], [2.884, 4.222, 10.946], [0.745, 9.492, 14.506], [3.471, 8.962, 14.705], [4.196, 0.208, 11.967], [3.406, 4.372, 16.758], [6.582, 10.032, 18.392]]}, "run_times": ["melt and quench of 2 cells with the learned potential PET-MAD, 64 runs (157 atoms): 1,957 to 4,808 s each on 4 vCPUs (AMD EPYC, Intel Xeon).", "r²SCAN relaxation, 126 runs (157 atoms): 85 to 944 s each on 16 vCPUs (AMD EPYC, Intel Xeon).", "HSE06 single point, 4 runs (157 atoms): 383 to 562 s each on 16 vCPUs (AMD EPYC)."]}